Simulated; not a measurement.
{"formula": "CaZnBi", "space_group": "C2/m", "property": "optical response and colour of a metal", "method": {"name": "r²SCAN+rVV10", "program": "dft", "known_error": "In our tests on 21 metals, its reflectance near 633 nm missed the measured one by 4 percentage points in the median, but by 19 to 28 in copper, TiN and AuAl₂, and in an earlier test by 38 in VN."}, "notes": ["The spectrum is that of independent particles, without local fields or spin–orbit coupling. The free electrons' damping isn't calculated, but taken as 0.1 eV. The transitions between bands are smeared by 0.1 eV, and their lifetimes, which would smooth peaks and dips, are left out.", "A reflectance is a flat surface's at normal incidence, and the colour is that of its mirror reflection in daylight. They and ε are means over polarisations. The film is free-standing and has that mean ε, and the sunlight is AM1.5G. The sphere is far smaller than the wavelength, and a value for a range is a mean over photon energy."], "caution": "Some of these results are doubtful; see the notes after them.", "values": {"unscreened_plasma_energy_of_free_electrons_eV": null, "polarisation_of_plasmon_and_onset": "none, as they are those of the mean ε", "lowest_plasmon_eV": null, "interband_onset_eV": 0.43, "reflectance_percent": {"450 nm": 53, "550 nm": 49, "633 nm": 47, "650 nm": 47}, "permittivity_at_633_nm": {"ε1": 17, "ε2": 18}, "interband_ε2": {"0.5 eV": 1.6, "0.75 eV": 3.2, "1 eV": 4.2, "1.25 eV": 8.5, "1.5 eV": 13, "2 eV": 18, "3 eV": 22, "5 eV": 5.6}, "colour_CIELAB": {"L*": 76, "a*": -1, "b*": -4, "C*": 4}, "sunlight_absorbed_by_an_opaque_piece_percent": 53, "daylight_through_a_10_nm_film_percent": 20, "width_of_hyperbolic_range_eV": 0.0, "absorption_of_a_small_sphere_in_water_um2_per_um3": {"400 to 700 nm": 8.4, "700 to 1350 nm": 1.9}, "mean_interband_ε2_from_800_to_2500_nm": 6.0}, "structure": {"cell": {"a": 10.788, "b": 4.613, "c": 6.736, "beta": 99.04}, "sites": [["Ca", "4i", 0.1196, 0, 0.2488], ["Zn", "4i", 0.3993, 0, 0.0687], ["Bi", "4i", 0.172, 0, 0.737]], "relaxed_in": "r²SCAN+rVV10", "starting_structure": "a calculated one from the Alexandria database"}, "ground_state": {"method": "r²SCAN+rVV10", "program": "dft", "energy_above_hull_meV_per_atom": 90, "magnetic_order": "none"}, "notes_on_the_results": {"notes": ["In this method it is a semimetal, whose few free carriers depend on how the Fermi level is smeared. Their plasma energy comes out about 0.4 eV (0.5 at 26° from a, 0.4 along b and 0.3 at 35° from c), which is too rough to count as a value, and the plasmon gets none either.", "Up to 8 eV, the mean ε₂ of the transitions between bands has a local peak of 24 at 2.8 eV. It first reaches 1 at 0.43 eV.", "At 633 nm, by axis, ε is 15 + 12i at 37° from a, 16 + 21i along b and 20 + 21i at 46° from c. Depending on the polarisation, the reflectance runs from 41 to 51%, a contrast of 10 points.", "The absorption of a small sphere of it in water has no strong, clear peak between 0.5 and 5 eV, but rises to 97 μm² per μm³ by 5 eV. The sphere's plasmon needs ε₁ near −3.5 and a small ε₂.", "From 2.76 eV to 3.27 eV, ε₁ is negative for one polarisation and positive for another. But to count as hyperbolic it has to be larger in size than ε₂ in both, and no such range is 0.05 eV wide. Within that stretch it comes nearest at 2.97 eV, where ε is −4.4 + 19i at 29° from a and 6.5 + 26i at 19° from c.", "The remaining notes are on the crystal's structure and ground state.", "The ground state's bands, in r²SCAN+rVV10, touch or overlap only slightly, and that functional can close a real gap.", "Spin–orbit coupling takes the ground state's density of states at the Fermi level from 0.03 to 0.05 per eV per atom."]}, "run_times": {"this_property": ["r²SCAN+rVV10 single point with independent-particle optics (6 atoms, 384 k-points, 93 bands, k·p interpolation between the k-points): 88 s on 4 vCPUs (AMD EPYC)."]}}